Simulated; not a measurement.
{"series": "Binding of L, with a charge of −1, to give Mo(V) with 6 × L, at a net charge of −1", "what_changes": "the ligand L", "about": "These values are gathered from the members' own records, and the series may have further members that aren't given here. A pair of members is compared in the methods that have both. The methods disagree on it if two put it in opposite orders, each by more than any stated margin, and it's otherwise too close to tell if one is within that margin. Signs are counted likewise. A percentage is null where the mean size is within the margin. Agreement between methods doesn't show that they're right.", "quantities": [{"quantity": "log₁₀ K of binding, with 12 outer waters", "methods_and_checks": ["Single points in def2-TZVPD and SMD water, with any CCSD(T) in a local approximation (DLPNO) and near its basis limit, on B3LYP-D4's structures and vibrations of the lowest forms that a learned potential proposed, at 25 °C. Any CCSD(T) has ωB97M-V's outer waters. All methods share their arrangements, which scatter by about 6 kJ/mol a solute, so small differences between members may be chance. Against 553 binding constants that were measured, or follow from measured constants, ωB97M-V's values with 12 outer waters were 2.5 powers of ten off on average (50% of their mean size), with a mean error of +1.8. The other methods' average misses were: PBE0-D3(BJ) 3.3, r²SCAN-D4 2.9, CCSD(T) 2.5 (on 131). Between like-charged cases that differ only in the ion or the ligand, the 2741 changes were off by 67% of their measured mean size, and 92% of the 1754 of a power of ten or more had the right sign. Within one oxidation state, the 2708 changes were off by 67% of their measured mean size, and 92% of the 1736 of a power of ten or more had the right sign. The check of ωB97M-V, whose marks were 2 powers of ten, 50% and 85%, was missed."], "members": [{"member": "chloride, as Cl⁻", "note": "[MoCl₅(H₂O)] + Cl⁻ ⇌ [MoCl₆]⁻ + H₂O. Its record lists a doubt.", "ωB97M-V": -3.7, "PBE0-D3(BJ)": -5.6, "r²SCAN-D4": -6.2}, {"member": "fluoride, as F⁻", "note": "[MoF₅(H₂O)] + F⁻ ⇌ [MoF₆]⁻ + H₂O.", "ωB97M-V": 2.7, "PBE0-D3(BJ)": 0.4, "r²SCAN-D4": -0.4}], "agreement": {"margin": 0.5, "all methods": {"on_each_member's_sign": {"agree": 1, "disagree": 0, "too_close_to_tell": 1}, "on_each_pair's_order": {"agree": 1, "disagree": 0}}, "PBE0-D3(BJ) against ωB97M-V": {"on_each_member's_sign": {"agree": 1, "disagree": 0, "too_close_to_tell": 1}, "on_each_pair's_order": {"agree": 1, "disagree": 0}, "mean_difference": -2.1, "mean_absolute_difference_as_percent_of_the_mean_size": 65.6, "mean_absolute_difference_in_changes_between_members_as_percent_of_their_mean_size": 6.3}, "r²SCAN-D4 against ωB97M-V": {"on_each_member's_sign": {"agree": 1, "disagree": 0, "too_close_to_tell": 1}, "on_each_pair's_order": {"agree": 1, "disagree": 0}, "mean_difference": -2.8, "mean_absolute_difference_as_percent_of_the_mean_size": 87.5, "mean_absolute_difference_in_changes_between_members_as_percent_of_their_mean_size": 9.4}}}, {"quantity": "log₁₀ K of binding, with no outer waters", "methods_and_checks": ["Single points in def2-TZVPD and SMD water, with any CCSD(T) in a local approximation (DLPNO) and near its basis limit, on B3LYP-D4's structures and vibrations of the lowest forms that a learned potential proposed, at 25 °C. Each species' form was chosen by ωB97M-V, allowing for outer waters, and so needn't be its lowest without them, or in another method. Against 553 binding constants that were measured, or follow from measured constants, ωB97M-V's values with no outer waters were 9.3 powers of ten off on average (185% of their mean size), with a mean error of +9.3. The other methods' average misses were: PBE0-D3(BJ) 10.0, r²SCAN-D4 10.1, LC-ωPBE-D3(BJ) 10.4, CCSD(T) 9.1 (on 188). Between like-charged cases that differ only in the ion or the ligand, the 2741 changes were off by 121% of their measured mean size, and 93% of the 1754 of a power of ten or more had the right sign. Within one oxidation state, the 2708 changes were off by 120% of their measured mean size, and 93% of the 1736 of a power of ten or more had the right sign. The check of ωB97M-V, whose marks were 2 powers of ten, 50% and 85%, was missed."], "members": [{"member": "chloride, as Cl⁻", "note": "[MoCl₅(H₂O)] + Cl⁻ ⇌ [MoCl₆]⁻ + H₂O. Its record lists a doubt.", "ωB97M-V": 10.4, "PBE0-D3(BJ)": 11.7, "r²SCAN-D4": 11.6, "LC-ωPBE-D3(BJ)": 10.8}, {"member": "fluoride, as F⁻", "note": "[MoF₅(H₂O)] + F⁻ ⇌ [MoF₆]⁻ + H₂O.", "ωB97M-V": 24.3, "PBE0-D3(BJ)": 24.4, "r²SCAN-D4": 25.6, "LC-ωPBE-D3(BJ)": 23.6}], "agreement": {"margin": 0.5, "all methods": {"on_each_member's_sign": {"agree": 2, "disagree": 0}, "on_each_pair's_order": {"agree": 1, "disagree": 0}}, "PBE0-D3(BJ) against ωB97M-V": {"on_each_member's_sign": {"agree": 2, "disagree": 0}, "on_each_pair's_order": {"agree": 1, "disagree": 0}, "mean_difference": 0.7, "mean_absolute_difference_as_percent_of_the_mean_size": 4.0, "mean_absolute_difference_in_changes_between_members_as_percent_of_their_mean_size": 8.6}, "r²SCAN-D4 against ωB97M-V": {"on_each_member's_sign": {"agree": 2, "disagree": 0}, "on_each_pair's_order": {"agree": 1, "disagree": 0}, "mean_difference": 1.25, "mean_absolute_difference_as_percent_of_the_mean_size": 7.2, "mean_absolute_difference_in_changes_between_members_as_percent_of_their_mean_size": 0.7}, "LC-ωPBE-D3(BJ) against ωB97M-V": {"on_each_member's_sign": {"agree": 2, "disagree": 0}, "on_each_pair's_order": {"agree": 1, "disagree": 0}, "mean_difference": -0.15, "mean_absolute_difference_as_percent_of_the_mean_size": 3.2, "mean_absolute_difference_in_changes_between_members_as_percent_of_their_mean_size": 7.9}}}, {"quantity": "the product's shortest bond from the centre to that ligand, in Å", "methods_and_checks": ["B3LYP-D4 in C-PCM water, with no outer waters. Each species' form was chosen by ωB97M-V, allowing for outer waters, and so needn't be its lowest without them, or in another method."], "members": [{"member": "chloride, as Cl⁻", "note": "In [MoCl₆]⁻.", "B3LYP-D4": 2.345}, {"member": "fluoride, as F⁻", "note": "In [MoF₆]⁻.", "B3LYP-D4": 1.885}]}]}